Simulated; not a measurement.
{"formula": "Ag2WO4", "space_group": "Pnnm", "property": "a calculation that gave no result", "of": "a U for most anions' p and metals' d shells, and the gap", "method": {"name": "ACBN0, starting from the crystal as relaxed in r²SCAN", "program": "Octopus 16.4", "in_general": "ACBN0 gives most anions' p shells and most metals' filled or filling d shells a U, from their Hartree–Fock energy, self-consistently in PBEsol without spin–orbit coupling. Its orbitals aren't orthogonalised, which can change gaps by 1 eV. A magnet starts from its ground state's order, and its orbitals' states aren't searched. On 67 crystals, four magnetic, our tests missed measured gaps by 0.5 eV on average, and by up to 2.4. Our own scripts read the gaps from them."}, "notes": ["Its times may leave out other runs that it had begun."], "structure": {"cell": {"a": 6.169, "b": 10.136, "c": 12.125}, "sites": [["Ag", "2a", 0, 0, 0], ["Ag", "2c", 0, 0.5, 0], ["Ag", "4e", 0, 0, 0.2818], ["Ag", "8h", 0.0117, 0.2456, 0.1491], ["W", "4f", 0, 0.5, 0.3558], ["W", "4g", 0.4858, 0.7262, 0], ["O", "4g", 0.2961, 0.3896, 0], ["O", "4g", 0.3391, 0.916, 0], ["O", "8h", 0.1655, 0.6535, 0.3896], ["O", "8h", 0.1823, 0.1748, 0.3867], ["O", "8h", 0.1857, 0.4228, 0.2637]], "relaxed_in": "r²SCAN", "starting_structure": "a calculated one from the Materials Project"}, "notes_on_the_results": {"notes": ["The calculation was stopped at our limit on time or memory, which doesn't show that ACBN0 fails here."]}, "run_times": {"this_calculation": ["Octopus, PBEsol ACBN0 self-consistent DFT+U ground state, unfinished (56 atoms, 16 k-points, 36×60×72 real-space grid): 9.8 h on 60 vCPUs (Intel Xeon)."]}}